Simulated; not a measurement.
{"formula": "SrIn2SnO6", "space_group": "R3", "property": "Mössbauer parameters", "of": {"nucleus": "119Sn"}, "method": {"name": "r²SCAN", "program": "dft", "known_error": "In our tests its isomer shifts missed 27 measured ones by 0.12 mm/s on average, and its splittings were typically a quarter off, and too large for tin(II)."}, "notes": ["The parameters are for atoms at rest. Velocities are for the γ ray of 23.87 keV. The splitting has the sign of eQVzz, for the excited level's tabulated quadrupole moment Q of −132 mb (Stone, IAEA, INDC(NDS)-0833, 2021).", "The isomer shift is against CaSnO₃ or SnO₂, from the density at the nucleus by a straight line that is fitted to the measured shifts of 27 sites. How well it ranks similar crystals hasn't been tested.", "Spin–orbit coupling is left out, which can move the gradients at and beside In and Sn. In our tests it moved some heavy elements' by next to nothing, and Bi's in Bi₂Se₃ by over half.", "The remaining notes are on the crystal's structure and ground state.", "The gap of an oxide of Zn, Cd, In or tetravalent Sn in r²SCAN is often half the real one."], "structure": {"cell": {"a": 5.619, "c": 14.9}, "sites": [["Sr", "3a", 0, 0, 0], ["In", "3a", 0, 0, 0.2226], ["In", "3a", 0, 0, 0.7315], ["Sn", "3a", 0, 0, 0.525], ["O", "9b", 0.0058, 0.3259, 0.1305], ["O", "9b", 0.0906, 0.7219, 0.2876]], "relaxed_in": "r²SCAN", "starting_structure": "a calculated one from the Alexandria database"}, "values": {"sites": {"Sn": {"isomer_shift_mm_per_s": 0.23, "quadrupole_splitting_mm_per_s": -0.14, "Vzz_1e21_V_per_m2": 1.74, "asymmetry": 0, "Vzz_axis": "along c"}}}, "ground_state": {"method": "r²SCAN", "program": "dft", "energy_above_hull_meV_per_atom": 74, "magnetic_order": "none"}, "notes_on_the_results": {"notes": ["By Löwdin's projections, Sn's valence shell holds 0.82 s and 1.44 p electrons, of which the p orbital along the axis of Vzz holds 0.47 electrons, and the two across it 0.48 each on average. These counts move charge from anions to cations, so they compare only between sites with like neighbours, and to about 0.03 electron. In our tests an imbalance of under 0.2 electron followed the gradient poorly. In a few test crystals an s electron was worth about +3.6 mm/s of shift, and a p electron −0.4."]}, "run_times": {"this_property": ["r²SCAN single point with electric field gradients (10 atoms, 7×7×7 k-mesh): 23 s on 4 vCPUs (Intel Xeon).", "r²SCAN single point (10 atoms, 7×7×7 k-mesh): 26 s on 4 vCPUs (Intel Xeon).", "Together these used 3.3 vCPU-minutes."]}}